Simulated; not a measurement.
{"fragment": "AlHCl", "formula": "AlHCl", "face": "Ni₂Al₃(10-11)", "about": "Part of a network of reactions for the thermal atomic layer deposition of Ni2Al3 on itself. The slab was cut from the crystal at rev-vdW-DF2's lattice (a = 4.023, c = 4.895 Å), and is 8.5 Å thick, with its lowest 56% of atoms held and Al outermost. In rev-vdW-DF2 it had the lowest surface energy of 27 endings of 9 low-index faces that aren't polar, each in its smallest cell, at chemical potentials midway between those of the film's equilibria with its two neighbouring solids. In rev-vdW-DF2's tests of this slab with Cl, CO and an adatom, a finer k-mesh than the energies' moved an energy of adsorption by up to 0.01 eV (0.9%), a wider cell (where the site was the same) by 0.01 eV (0.9%), and more held layers by 0.04 eV (2.9%), where the percentages are of those energies' mean size.", "method": "Plane-wave PAW DFT. rev-vdW-DF2 made the structures and vibrations, from starts that learned potentials proposed, and r²SCAN+rVV10, optB88-vdW and RPBE are single points on those structures. optB88-vdW is close kin to rev-vdW-DF2, so their agreement shows little, and RPBE has no dispersion, so it binds large fragments too weakly. A star marks what is adsorbed. Each fragment is alone in its cell on a clean face, where a film that grows is crowded and rough. Energies are electronic, with no zero-point energy unless they say so. The slab is Al60Ni30, with its lowest 50 atoms held, in a cell of 1.21 nm² by 25 Å, with a dipole correction. Its k-mesh is 2×2 shifted for structures and 3×3 for energies, which are extrapolated from a Gaussian smearing of 0.2 eV. Each energy had a search for lower electronic states. rev-vdW-DF2's also tested for a magnet, and the other methods have spin only where it found one. Free molecules and solids were relaxed in rev-vdW-DF2 too, in cells and meshes of their own, and each method has one cutoff for them and the slab. Atoms count as bonded within 1.22 times the sum of their covalent radii plus 0.1 Å, and hollows of different stacking aren't told apart. Wavenumbers are with the slab held still, so by the reduced mass the stretch of a bond to one of its atoms is too low, by up to about half where that atom is much the lighter.", "search": "The learned potential PET-MAD relaxed 40 starts, which were made by docking it at random sites. It then tried 16 changes to the lowest. Another learned potential relaxed 96 more starts. DFT relaxed 5 of the proposed structures.", "known_errors": ["Against 9 binding energies of H, O and small molecules on Ru, Rh and Ir, derived from measurements, the mean absolute error was 0.33 eV (29% of the mean size) in rev-vdW-DF2, 0.49 (43%) in r²SCAN+rVV10, 0.33 (29%) in optB88-vdW and 0.29 (25%) in RPBE. In rev-vdW-DF2, all of them were too strong. RPBE's error is mostly that of NH₃ and two alkanes, which it binds too weakly or not at all. In rev-vdW-DF2, 7 differences between them of over 0.2 eV (0.61 on average) were 25% off, and 100% had the right sign. So rev-vdW-DF2 missed our pass mark (0.2 eV and 25%, with differences under 50% off and 85% right in sign). Trends between faces are barely tested. No measured case had a halogen, a precursor or a large ligand, or was on Mo or a compound.", "In all 26 whole reactions that were checked against tabulated enthalpies (of metal halides, carbonyls and RuO₄), all four methods put the way from the gaseous precursor to the film too far uphill, by a mean 1.6 to 1.9 eV a molecule (47% to 57% of the mean size). Their spread doesn't show this error, and how it's shared among the steps is unknown.", "A random 75 early fragments were searched again, about three times as hard and from another seed. In rev-vdW-DF2 that found a state over 0.1 eV lower (3% of a mean formation energy) in 6 of them, by at most 0.8 eV. The larger ones among them had had about 50 to 65 starts on PET-MAD, where later ones have 112."], "first_starts_that_became_something_else_on_PET-MAD": {"AlCl* + H*": 5, "AlH* + Cl*": 1}, "formation_energy_eV": {"reaction": "Al(solid) + HCl(g) → AlHCl*", "rev-vdW-DF2": -2.05, "r²SCAN+rVV10": -2.13, "optB88-vdW": -2.22, "RPBE": -1.84, "range": "0.38 eV, 18% of their mean size (0.17 eV without RPBE)", "signs": "agree"}, "in_rev-vdW-DF2": {"bonded": "Al to 4 Al; H to 1 Al", "bonds_to_the_slab_Å": {"Al1–Al(s)": [2.68, 2.74, 2.74, 2.92], "H3–Al(s)": [1.73]}, "own_bonds_Å": {"Al1–Cl2": 2.14, "Al1–H3": 1.75}, "bader_charge_e": -0.63, "bader_charges_e": {"Al1": 1.02, "Cl2": -0.82, "H3": -0.82}, "work_function_eV": {"clean": 3.87, "with_it": 4.69}, "largest_move_of_a_slab_atom_Å": 0.27, "wavenumbers_cm-1": "42 50 116 130 190 439 498 1082 1418", "poses_and_their_eV_above_it_on_the_structures_mesh": [["Al to 4 Al; H to 1 Al", 0.0], ["Al to 4 Al; H to 1 Al", 0.07], ["Al to 4 Al; H to 1 Al", 0.18], ["Al to 4 Al; Cl to 1 Al", 0.19], ["Al to 4 Al and 1 Ni; Cl to 1 Al; H to 1 Al", 0.27]], "structure_Å": "Al1 0.00 0.00 2.00; Cl2 0.12 0.22 4.12; H3 -0.89 -1.50 1.78; Al(s) 0.91 1.52 -0.01; Al(s) -1.14 -1.92 0.12; Al(s) -1.72 0.99 0.12; Al(s) 1.69 -1.05 0.12"}, "run_times": ["a search for a fragment's poses with the learned potential PET-MAD (93 atoms): 164 s on 16 vCPUs (AMD EPYC).", "relaxations with a learned potential, and not DFT (93 atoms): 8 s on one shared H100.", "rev-vdW-DF2 relaxation of a slab, 6 runs (90 to 93 atoms): 31 to 71 s each on 16 vCPUs (AMD EPYC).", "rev-vdW-DF2 single point on a slab, with a search for lower electronic states, 3 runs (90 to 93 atoms): 43 to 817 s each on 16 vCPUs (Intel Xeon).", "r²SCAN+rVV10 single point on a slab, with a search for lower electronic states, 2 runs (90 to 93 atoms): 135 to 149 s each on 16 vCPUs (AMD EPYC).", "optB88-vdW single point on a slab, with a search for lower electronic states, 2 runs (90 to 93 atoms): 32 to 115 s each on 16 vCPUs (AMD EPYC, Intel Xeon).", "RPBE single point on a slab, with a search for lower electronic states, 2 runs (90 to 93 atoms): 37 to 42 s each on 16 vCPUs (AMD EPYC).", "rev-vdW-DF2 force constants of an adsorbate by finite differences in the DFT code (93 atoms): 457 s on 16 vCPUs (Intel Xeon)."]}